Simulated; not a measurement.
{"formula": "SbSI", "space_group": "Pnma", "property": "the elastic constants, and the bulk, shear and Young's moduli", "method": {"name": "small strains, starting from the crystal as relaxed in PBEsol", "program": "our DFT code", "run_in": "PBEsol", "as_run": ["Our DFT code strained the relaxed crystal, in PBEsol."], "by_quantity": ["bulk modulus: PBEsol, Hill's mean"], "in_general": "The cell is strained slightly along each independent direction, its atoms are relaxed, and the elastic constants are read from the stresses, in the ground state's own method and magnetic order. The moduli are Hill's means for a dense polycrystal at 0 K. They say how a perfect crystal gives at first, and nothing of when it yields or breaks. Our DFT code, VASP or ABINIT gives the forces and stresses, and our own scripts fit the constants to them. Outside our DFT code they also relax the atoms, and they correct VASP's stress for its cutoff.", "caveats": ["The moduli of chains, molecules or separate atoms can depend strongly on how dispersion forces are treated. In our tests on seven such crystals, rVV10 multiplied r²SCAN's bulk modulus by 1.0 to 2.1, most in a noble gas and least in those with hydrogen bonds."]}, "notes": ["Our DFT code strained the relaxed crystal, in PBEsol.", "The moduli of chains, molecules or separate atoms can depend strongly on how dispersion forces are treated. In our tests on seven such crystals, rVV10 multiplied r²SCAN's bulk modulus by 1.0 to 2.1, most in a noble gas and least in those with hydrogen bonds."], "structure": {"cell": {"a": 8.462, "b": 4.038, "c": 10.173}, "sites": [["Sb", "4c", 0.1206, 0.25, 0.1249], ["S", "4c", 0.3417, 0.25, 0.4552], ["I", "4c", 0.0164, 0.25, 0.6732]], "relaxed_in": "PBEsol", "starting_structure": "a measured one from the Crystallography Open Database"}, "values": {"bulk_modulus_in_GPa": 18, "shear_modulus_in_GPa": 11, "Young's_modulus_in_GPa": 28}, "notes_on_the_results": {"notes": ["Elastic constants in GPa (atoms relaxed under strains of about 1%, x along a and y in the plane of a and b): C₁₁ = 28.8, C₁₂ = 10.0, C₁₃ = 7.2, C₂₂ = 62.3, C₂₃ = 14.8, C₃₃ = 25.5, C₄₄ = 19.8, C₅₅ = 5.8, C₆₆ = 8.9.", "A polycrystal, by Hill's mean: bulk modulus 18.4 GPa, shear modulus 11.2 GPa, Young's modulus 28.0 GPa, Poisson's ratio 0.25."]}, "run_times": {"this_calculation": ["Our DFT code, PBEsol relaxation in a fixed cell for the elastic constants, 6 runs (12 atoms, 60 k-points): from 12 s (5 steps) to 44 s (8 steps) on 16 vCPUs (AMD EPYC), summing to 2.5 min.", "Our DFT code, PBEsol relaxation in a fixed cell for the elastic constants (12 atoms, 60 k-points, 4 steps): 37 s on 4 vCPUs (AMD EPYC).", "Together these used 42 vCPU-minutes."]}}